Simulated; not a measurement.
{"formula": "LiBeN", "space_group": "P2_1/c", "property": "point defect", "of": {"defect": "interstitial H"}, "method": {"name": "DD-RSH-CAM supercell at one k-point, with the atoms held where r²SCAN left them after a search in PBEsol, and corrected for its size", "program": "VASP 6.6.1, with our DFT code for the band gap and the permittivities, and pydefect 0.10.1 for the correction", "known_error": "Hydrogen's levels were 0.13 eV from measured ones on average in eight semiconductors, though in wide gaps it came out deep where a shallow state is also seen."}, "notes": ["Charges from +1 to −1 were calculated, in a supercell of 96 atoms whose images lie 9.8 Å apart. There, at one mean-value k-point, away from Γ, VASP relaxed ten defect structures with PBEsol, and then, with r²SCAN, the best at each charge that the defect held. A relaxation stops, often at its first step in the second functional, once it is predicted to gain under 4 meV more in the first or 8 meV in the second, and that gain is counted. One that runs out of steps may have up to 50 meV left. The size correction (after Kumagai and Oba) uses a static permittivity of 7.2 to 10.4 by axis.", "VASP then ran DD-RSH-CAM on four of the defect's structures and on the perfect cell, with the atoms held. Those are the states that were stable in r²SCAN or might become so, and the hybrid hasn't tested any other charge. The valence-band top is the perfect cell's highest level, moved by r²SCAN's step from its k-point to the true top, and the gap of 5.0 eV is DD-RSH-CAM's by our DFT code. DD-RSH-CAM's share of exact exchange falls from 100% at short range to 24% at long range, which is the inverse of the crystal's electronic permittivity, and is half way between at 0.4 Å.", "Only its likeliest places were calculated, so a lower one may have been missed. Only the nearest neighbours are listed, so longer bonds may be left out.", "The remaining notes are on the crystal's structure and ground state.", "The gap in r²SCAN is typically 20 to 30% too narrow, by our tests."], "caution": "The crystal's structure or ground state is in some doubt; see the notes after the results.", "structure": {"cell": {"a": 4.518, "b": 4.722, "c": 5.777, "beta": 125.09}, "sites": [["Li", "4e", 0.1763, 0.042, 0.4119], ["Be", "4e", 0.4189, 0.6073, 0.6071], ["N", "4e", 0.3482, 0.6958, 0.3001]], "relaxed_in": "r²SCAN", "starting_structure": "a measured one from the Crystallography Open Database"}, "values": {"host_band_gap_eV": 4.96, "stable_charges": [1, -1], "transition_levels": [{"charges": "+1/-1", "above_valence_band_eV": 3.07, "below_conduction_band_eV": 1.89}]}, "ground_state": {"method": "r²SCAN", "program": "our DFT code", "energy_above_hull_meV_per_atom": 0, "magnetic_order": "none"}, "notes_on_the_results": {"notes": ["As the Fermi level rises through the gap, the defect's charge goes from +1 to −1. (+1/−1) lies 3.07 eV above the valence-band top and 1.89 eV below the conduction-band bottom. It takes more than one electron at once (negative U), and there the charge 0 lies 1.14 eV higher.", "Counting from the valence-band top, the study from r²SCAN's energies, in HSE06's gap of 3.9 eV, has (+1/−1) at 2.37 eV. That puts (+1/−1) 1.53 eV below HSE06's conduction-band bottom.", "At a charge of +1, it has 1 N at 1.03 Å. At a charge of −1, it has 2 Be at 1.52 Å and 2 Li at 1.92 to 1.96 Å.", "The remaining notes are on the crystal's structure and ground state.", "Only estimates put some other structures of this formula higher, so one may still be lower. They rest partly on a stored DFT result in our DFT code's r²SCAN+rVV10, shifted by a fit to the scale of our DFT code's r²SCAN, and partly on structures that a learned potential relaxed, and DFT didn't."]}, "run_times": {"this_property": ["Our DFT code, r²SCAN DFPT permittivity and Born charges with their ground state (12 atoms, 90 k-points, further k-points of its own for the field's response): 8 s on 4 vCPUs (AMD EPYC).", "Our DFT code, RPA@r²SCAN dielectric matrix at one q-point with its ground state (12 atoms, 6 k-points, 905 empty bands, 150 eV screening cutoff): 9 s on 16 vCPUs (AMD EPYC).", "Our DFT code, DD-RSH-CAM single point (12 atoms, 48 k-points): 15 s on 16 vCPUs (AMD EPYC).", "Our DFT code, DD-RSH-CAM's screened stand-in single point with band energies (12 atoms, 48 k-points, bands at 1 k-point): 19 s on 16 vCPUs (AMD EPYC).", "Our DFT code, r²SCAN single point (12 atoms, 90 k-points): 7 s on 4 vCPUs (AMD EPYC).", "Our DFT code, HSE06 single point with band energies (12 atoms, 48 k-points, bands at 1 k-point): 16 s on 16 vCPUs (AMD EPYC).", "Our DFT code, r²SCAN single point with band energies (12 atoms, 180 k-points, bands at 4 k-points): 7 s on 4 vCPUs (AMD EPYC).", "Our DFT code, r²SCAN DFPT Γ-point phonons, permittivity and Born charges with their ground state (12 atoms, 90 k-points, further k-points of its own for the field's response): 19 s on 16 vCPUs (AMD EPYC).", "pydefect, finite-size charge corrections, 20 runs: 2 to 5 s each on 4 vCPUs (AMD EPYC), summing to 56 s.", "Its runs, timed or not, include those on the perfect crystal, and the semilocal search for the defect's structures."]}}